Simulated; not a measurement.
{"formula": "Mg3RhAl3Si2", "space_group": "P-62m", "property": "Bader charges", "method": {"name": "r²SCAN, with Bader's analysis of the density", "program": "our DFT code", "known_error": "In our tests on over 100 crystals, our DFT code's and VASP's mean charges of an element differed by 0.01 e in the median, and by about 0.3 e at most, in perchlorates, where our DFT code's match a calculation with all the electrons."}, "notes": ["A Bader charge is not an oxidation state: in a salt it's usually smaller, and in an alloy it also counts how the atoms share the space.", "Our own script averages the atoms' charges, and gives any maximum of the density on a bond between two like atoms of a non-metal or metalloid to those atoms.", "Electrons between the atoms, as in an electride, count as an atom's unless the density has a maximum there."], "values": {"mean_charges_e": {"Mg": 1.61, "Rh": -3.88, "Al": 1.5, "Si": -2.73}, "mean_basin_volumes_Å3": {"Mg": 6.1, "Rh": 36.0, "Al": 9.5, "Si": 34.8}}, "structure": {"cell": {"a": 6.664, "c": 3.961}, "sites": [["Mg", "3f", 0.4055, 0, 0], ["Rh", "1a", 0, 0, 0], ["Al", "3g", 0.7547, 0, 0.5], ["Si", "2d", "1/3", "2/3", 0.5]], "relaxed_in": "r²SCAN", "starting_structure": "a calculated one from the Alexandria database"}, "ground_state": {"method": "r²SCAN", "program": "our DFT code", "energy_above_hull_meV_per_atom": 60, "magnetic_order": "none"}, "run_times": {"this_property": ["Our DFT code, r²SCAN single point with Bader charges (9 atoms, 832 k-points): 25 s on 4 vCPUs (AMD EPYC)."]}}